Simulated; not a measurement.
{"formula": "CoRu7", "space_group": "P-6m2", "property": "altermagnetism and spin splitting", "method": {"name": "r²SCAN", "program": "dft", "known_error": "Its classing of a given order agreed with a second analysis for all 137 antiferromagnets in our tests, so it is as sure as the calculated order and structure."}, "notes": ["The remaining notes are on the crystal's structure and ground state.", "r²SCAN puts the magnetic metals Cr, Fe and Co too low in energy beside many of their compounds, so one that has been made can seem unstable, most of all where that element is among its competing phases.", "r²SCAN can give a metal moments that are too large, or that the real one lacks, and can choose the wrong order."], "caution": "The crystal's structure or ground state is in some doubt; see the notes after the results.", "structure": {"cell": {"a": 5.368, "c": 4.224}, "sites": [["Co", "1a", 0, 0, 0], ["Ru", "1d", "1/3", "2/3", 0.5], ["Ru", "3j", 0.5001, 0.4999, 0], ["Ru", "3k", 0.838, 0.162, 0.5]], "relaxed_in": "r²SCAN", "starting_structure": "an ordered model of a disordered alloy, made by putting other elements into a structure from the Materials Project or the Crystallography Open Database and relaxing it with the learned potential PET-OMat"}, "values": {"is_altermagnet": false, "largest_spin_moment_within_a_sphere_μB": 1.44}, "ground_state": {"method": "r²SCAN", "program": "dft", "energy_above_hull_meV_per_atom": 77, "magnetic_order": "antiferromagnetic"}, "notes_on_the_results": {"notes": ["In the calculated order, spins are parallel out to 4.22 Å, and opposed in 2/3 of the Co–Co pairs at 5.37 Å and in 2/3 at 6.83 Å. The real crystal's pattern can be another.", "It isn't an altermagnet, since a translation takes one spin's atoms to the other's, which makes the two spins' bands the same at every k-point. None of the orders that were searched is one.", "The remaining notes are on the crystal's structure and ground state.", "A non-collinear magnetic order, of which none was calculated, is likely to be lower."]}}